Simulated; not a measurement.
{"formula": "Si0.745Ge0.255", "space_group": "Fd-3m", "property": "random alloy", "of": {"alloy": "Si1-xGex", "x": 0.255}, "method": {"name": "r²SCAN on a special quasirandom cell of 110 atoms, at 0 K and without the entropy of mixing; the gap is HSE06's without spin–orbit coupling, self-consistent on one k-point, plus what a dense mesh adds in the end members, and with degenerate band edges averaged", "program": "The DFT code, and icet 4.0 for the arrangement", "known_error": "In our tests on 14 alloys of tetrahedral semiconductors, the gap (with spin–orbit coupling, where that was calculated) was on average 0.2 eV narrower than the measured one (mostly at low temperature); outside the nitrides the bowing was on average 0.1 eV off, and usually too small; and six alloys' interaction parameters lay on average 0.03 eV from those fitted to phase diagrams, usually above."}, "notes": ["The distances are means over each shared site's 4 nearest atoms.", "The formation energy is relative to diamond Si and diamond Ge.", "Our list of phases has no other structure of this formula, so none was compared.", "Coordinates of k are in the reciprocal axes of the conventional cell."], "values": {"band_gap_eV": 1.09, "band_gap_with_spin_orbit_eV": 1.05, "gap_type": "indirect", "valence_top_at": "Γ", "conduction_bottom_at": "near k = (0.86, 0, 0)", "bowing_at_this_x_eV": 0.18, "end_members_gaps_in_this_structure_eV": {"Si": 1.14, "Ge": 0.77}, "mixing_energy_meV_per_atom": 6.7, "interaction_parameter_eV_per_shared_site": 0.035, "formation_energy_eV_per_atom": 0.007, "density_g_per_cm3": 3.16, "volume_Å3_per_atom": 20.75, "volume_above_vegards_law_percent": -0.4, "mean_nearest_neighbour_distances_Å": {"Si–Si": 2.36, "Si–Ge": 2.4, "Ge–Ge": 2.44}}, "structure": {"origin_choice": 2, "cell": {"a": 5.496}, "sites": [[{"Si": 0.745, "Ge": 0.255}, "8a", 0.125, 0.125, 0.125]], "relaxed_in": "r²SCAN", "starting_structure": "one between the relaxed Si and Ge, both begun in the structure of Si, which is a measured one from the Crystallography Open Database"}, "ground_state": {"method": "r²SCAN", "program": "dft", "energy_above_hull_meV_per_atom": 7}, "notes_on_the_results": {"notes": ["The gap with spin–orbit coupling is HSE06's, less the 0.04 eV that the coupling takes from r²SCAN's gap in this cell.", "The bowing is of the gap from Γ to near k = (0.86, 0, 0), which is 1.14 eV in Si and 1.07 in Ge.", "The structure is the supercell's average, in Si's symmetry, and the atoms lie up to 0.06 Å from its sites. A learned potential took the relaxation's first steps, and DFT finished it."]}, "run_times": {"this_property": ["r²SCAN single point, 6 runs (2 atoms): from 1 s (6×6×6 k-mesh, spin-polarised) to 4 s (440 k-points) on 4 vCPUs, summing to 14 s.", "r²SCAN relaxation, 2 runs (2 atoms): 2 s (432 k-points, 3 steps) and 4 s (7×7×7 k-mesh, 4 steps) on 4 vCPUs (Intel Xeon).", "r²SCAN relaxation (110 atoms, 2×2×2 k-mesh, 4 steps): 9.0 min on 16 vCPUs (AMD EPYC).", "r²SCAN single point with band energies, 7 runs (2 atoms): from 1 s (8×8×8 k-mesh, bands at 109 k-points) to 3 s (55 k-points, bands at 3 k-points) on 4 vCPUs, summing to 14 s.", "r²SCAN single point with band energies (110 atoms, 1 k-point, bands at 4 k-points): 73 s on 16 vCPUs (AMD EPYC).", "The learned potential PET-MAD, relaxations of the shaken end members, with the choice of their supercell (110 atoms): 42 s on 4 vCPUs (Intel Xeon).", "HSE06 single point with band energies, 4 runs (2 atoms, bands at 3 k-points): from 6 s (7×7×7 k-mesh) to 45 s (55 k-points) on 16 vCPUs, summing to 95 s.", "icet and the learned potential PET-MAD, search for a special quasirandom structure, and its relaxation to start DFT from (110 atoms): 28 s on 4 vCPUs (Intel Xeon).", "r²SCAN+SOC single point with band energies, 2 runs (2 atoms, 55 k-points, bands at 3 k-points): 5 to 9 s each on 4 vCPUs.", "r²SCAN+SOC single point with band energies (110 atoms, 1 k-point, bands at 2 k-points): 59 min on 16 vCPUs (Intel Xeon).", "HSE06 single point with unfolded bands (110 atoms, 1 k-point, bands at 2 k-points): 18 min on 16 vCPUs (Intel Xeon).", "Together these used 24 vCPU-hours.", "Its runs, timed or not, include those on its pure end members."]}}